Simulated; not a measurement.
{"formula": "Cu3Cr2O8", "space_group": "P-1", "property": "magnetic moments under pressure", "method": {"name": "r²SCAN+U (U = 1 eV on Cr), from cells of slightly less and more volume with the shape and atoms relaxed, at 0 K", "program": "dft", "known_error": "In our tests of r²SCAN on three strongly magnetic metals, the net moment's fall with pressure was within 12% of the measured one in two of them, but three times too small in YFe₂, and in 29 crystals whose d ln m/d ln V was 1 or more, another meta-GGA found no magnetic order in half, and typically differed by a factor of two in the rest."}, "notes": ["The remaining notes are on the crystal's structure and ground state.", "r²SCAN binds monovalent Cu in oxides too weakly against divalent Cu and the metal, by about 0.1 eV for each Cu atom in our test against measurement. So it makes Cu₂O unstable against CuO and Cu, though the real one is stable.", "r²SCAN+U can choose the wrong magnetic order, or give one to a crystal that really has none."], "caution": "The crystal's structure or ground state is in some doubt; see the notes after the results.", "values": {"log_moment_slope_with_log_volume": -0.51, "hydrostatic_bulk_modulus_GPa": 75.7}, "structure": {"cell": {"a": 5.093, "b": 5.301, "c": 6.458, "alpha": 71.2, "beta": 89.19, "gamma": 68.57}, "sites": [["Cu", "1a", 0, 0, 0], ["Cu", "2i", 0.2859, 0.2256, 0.3113], ["Cr", "2i", 0.36, 0.3579, 0.7811], ["O", "2i", 0.1254, 0.6857, 0.67], ["O", "2i", 0.2374, 0.2052, 0.0198], ["O", "2i", 0.3144, 0.637, 0.1722], ["O", "2i", 0.3779, 0.1565, 0.6176]], "relaxed_in": "r²SCAN+U (U = 1 eV on Cr)", "starting_structure": "a calculated one from the Open Quantum Materials Database"}, "ground_state": {"method": "r²SCAN+U", "program": "dft", "energy_above_hull_meV_per_atom": 50, "magnetic_order": "ferrimagnetic"}, "notes_on_the_results": {"notes": ["With 2% less and more volume (steps of 0.02 in ln V), and the shape and atoms relaxed, in the same magnetic order, the pressure changes by +1.60 and −1.43 GPa, which is a bulk modulus of 75.7 GPa. Each 1% of volume changes a by 0.21%, b by 0.42% and c by 0.26%, and the angles too.", "The integral of the spin density's size, which is 0.33 μB per atom, changes by +1.00% when squeezed and by −1.05% when stretched, so d ln m/d ln V is −0.51. The net moment doesn't change.", "The remaining notes are on the crystal's structure and ground state.", "Another structure of this formula, one built by analogy with a form of Cu₃V₂O₈, in space group P2_1/c, lies 7 meV per atom below the crystal.", "The crystal comes out as a metal with its U, which suits insulators: a U favours moments, and an order of charges or orbitals that would open a gap can be missed."]}, "run_times": {"this_property": ["r²SCAN+U relaxation in a fixed cell, 11 runs (13 atoms, 576 k-points, spin-polarised): from 1.7 min to 2.7 min (both of those: 5 steps) on 16 vCPUs (AMD EPYC), summing to 23 min."]}}